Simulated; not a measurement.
{"formula": "TaPd12Zn3", "space_group": "P4/mmm", "property": "relaxed structure and formation energy", "method": {"name": "r²SCAN", "program": "dft", "known_error": "On alloys and other crystals with few anions or none in our tests, it missed measured formation enthalpies by 0.05 eV per atom and volumes by 1.5% on average. Its competing phases and elements may have used any of our builds. Put on one zero, their energies agreed within 0.13 meV per atom in nine of ten, but about one magnetic run in fifty ended in another state."}, "notes": ["A learned potential took the relaxation's first steps, and DFT finished it. No distortion of lower symmetry was looked for, except any that an order of spins or orbitals brings, so the crystal may be unstable against one.", "The values with spin–orbit coupling rest on a further run, with no atom moved. All the others leave it out.", "The hull is built from a list of measured and predicted phases of these elements, in the same method. Most of those were relaxed by a learned potential and then loosely by DFT, which in a few left the potential's cell as it was.", "In our tests the cohesive energies of 22 transition metals missed by 0.4 eV per atom on average, and a compound carries its elements' errors in proportion.", "The states at the Fermi level are averaged over about 0.1 eV.", "A label such as Pd1 counts that element's sites, in the structure's order.", "The formation energy is relative to bcc Ta, fcc Pd (ferromagnetic in r²SCAN, unlike the real metal; the moments lower that metal by about 10 meV per Pd atom) and hcp Zn.", "Our list of phases has no other structure of this formula, so none was compared."], "structure": {"cell": {"a": 3.895, "c": 15.528}, "sites": [["Ta", "1a", 0, 0, 0], ["Pd", "1c", 0.5, 0.5, 0], ["Pd", "1d", 0.5, 0.5, 0.5], ["Pd", "2h", 0.5, 0.5, 0.2498], ["Pd", "4i", 0, 0.5, 0.124], ["Pd", "4i", 0, 0.5, 0.3762], ["Zn", "1b", 0, 0, 0.5], ["Zn", "2g", 0, 0, 0.2554]], "relaxed_in": "r²SCAN", "before_relaxation": {"source": "a calculated one from the Alexandria database", "space_group": "P4/mmm", "cell": {"a": 3.939, "c": 15.638}, "sites": [["Ta", "1a", 0, 0, 0], ["Pd", "1c", 0.5, 0.5, 0], ["Pd", "1d", 0.5, 0.5, 0.5], ["Pd", "2h", 0.5, 0.5, 0.2499], ["Pd", "4i", 0, 0.5, 0.1239], ["Pd", "4i", 0, 0.5, 0.3763], ["Zn", "1b", 0, 0, 0.5], ["Zn", "2g", 0, 0, 0.2548]]}}, "values": {"formation_energy_eV_per_atom": -0.389, "energy_above_hull_meV_per_atom": 49, "cohesive_energy_eV_per_atom": 4.24, "band_gap_eV": 0.0, "states_at_fermi_level_per_eV_per_atom": 0.82, "unenhanced_sommerfeld_coefficient_mJ_per_K2_per_mol_of_atoms": 1.93, "density_g_per_cm3": 11.66, "volume_Å3_per_atom": 14.72, "magnetic_order": "none", "formation_energy_with_spin_orbit_eV_per_atom": -0.388, "band_gap_with_spin_orbit_eV": 0.0, "states_at_fermi_level_with_spin_orbit_per_eV_per_atom": 0.81, "dimensions_of_bonding": 3, "is_polar": false, "nearest_neighbours_Å": {"Pd–Zn": 2.7, "Pd–Pd": 2.74, "Ta–Pd": 2.74}, "neighbours": {"Ta": "12 Pd (8 at 2.74 and 4 at 2.75 Å) [cuboctahedron]", "Pd1": "8 Pd at 2.74 Å and 4 Ta at 2.75 Å [cuboctahedron]", "Pd2 and Pd3": "8 Pd at 2.74 to 2.76 Å and 4 Zn at 2.75 to 2.76 Å [cuboctahedron]", "Pd4": "2 Ta at 2.74 Å, 8 Pd (2 at 2.74, 4 at 2.75 and 2 at 2.76 Å) and 2 Zn at 2.82 Å [cuboctahedron]", "Pd5": "4 Zn (2 at 2.70 and 2 at 2.74 Å) and 8 Pd (2 at 2.74, 4 at 2.75 and 2 at 2.76 Å) [cuboctahedron]", "Zn1 and Zn2": "12 Pd at 2.70 to 2.82 Å [cuboctahedron]"}, "shortest_distances_of_other_pairs_Å": {"Zn–Zn": 3.8, "Ta–Ta": 3.89, "Ta–Zn": 3.97}, "lowest_mixture_of_other_formulas": [{"formula": "Pd2Zn", "space_group": "Pnma", "share_of_atoms": 0.469, "formation_energy_eV_per_atom": -0.48, "structure_is_from": "the Materials Project"}, {"formula": "TaPd8", "space_group": "I4/mmm", "share_of_atoms": 0.281, "formation_energy_eV_per_atom": -0.328, "structure_is_from": "OQMD"}, {"formula": "TaPd6Zn", "space_group": "P4/mmm", "share_of_atoms": 0.25, "formation_energy_eV_per_atom": -0.484, "structure_is_by_analogy": true}], "energy_above_that_mixture_meV_per_atom": 49}, "notes_on_the_results": {"notes": ["No lower state came from starting with parallel or opposed spins."]}, "run_times": {"relaxation_and_ground_state": ["The learned potential PET-MAD, first guess at the structure, which DFT may not use (16 atoms): 12 s on 4 vCPUs (Intel Xeon).", "r²SCAN single point, 2 runs (16 atoms): 20 s (243 k-points, light settings) and 32 s (36 k-points, spin-polarised) on 4 vCPUs (Intel Xeon).", "r²SCAN single point, 10 runs (16 atoms): from 6 s to 23 s (both of those: 243 k-points, spin-polarised, light settings) on 16 vCPUs, summing to 2.6 min.", "r²SCAN relaxation (16 atoms, 196 k-points, 5 steps): 6 s on 16 vCPUs (AMD EPYC).", "r²SCAN single point with band energies (16 atoms, 196 k-points, bands at 111 k-points): 25 s on 16 vCPUs (Intel Xeon).", "r²SCAN single point with density of states (16 atoms, 98 k-points, 784-point k-mesh for the density of states): 11 s on 16 vCPUs (Intel Xeon).", "r²SCAN+SOC single point with density of states (16 atoms, 98 k-points, 784-point k-mesh for the density of states): 51 s on 16 vCPUs (Intel Xeon).", "Together these used 70 vCPU-minutes."]}}